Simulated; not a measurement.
{"formula": "ZrTiAgAu", "space_group": "P4mm", "property": "plasma frequency and Fermi velocity", "method": {"name": "r²SCAN", "program": "The DFT code and BoltzTraP2 26.3.1", "known_error": "In our tests on 28 metals, its plasma frequencies missed the measured ones by 13% in the median and were mostly too high, most of all in the magnets Fe and FeSn, at 1.7 and 2.6 times the measured."}, "notes": ["BoltzTraP2 interpolated the bands from 338 irreducible k-points. The sums over the Fermi surface are at 300 K, without spin–orbit coupling. The plasma frequency is Drude's, unscreened. All electrons are taken to have one mean free path λ, which isn't calculated. Correlations that make electrons heavier are left out.", "These are the figures of the magnetic order that is given, and can change much with that order."], "caution": "The crystal's structure or ground state is in some doubt; see the notes after the results.", "values": {"plasma_frequency_eV": 3.39, "rms_fermi_velocity_1e5_m_per_s": 3.78, "resistivity_times_mean_free_path_1e-16_ohm_m2": 17.4, "lowest_plasma_frequency_eV": 2.93, "highest_plasma_frequency_eV": 3.59, "resistivity_times_mean_free_path_along_best_axis_1e-16_ohm_m2": 15.1, "resistivity_times_mean_free_path_along_worst_axis_1e-16_ohm_m2": 24.9}, "structure": {"cell": {"a": 3.438, "c": 6.272}, "sites": [["Zr", "1a", 0, 0, 0], ["Ti", "1b", 0.5, 0.5, 0.2833], ["Ag", "1a", 0, 0, 0.5065], ["Au", "1b", 0.5, 0.5, 0.7555]], "relaxed_in": "r²SCAN", "starting_structure": "a calculated one from the Alexandria database"}, "ground_state": {"method": "r²SCAN", "program": "dft", "energy_above_hull_meV_per_atom": 45, "magnetic_order": "antiferromagnetic"}, "notes_on_the_results": {"notes": ["The plasma frequency is 3.59 eV in the ab plane and 2.93 along c, with a root mean square of 3.39. On their own k-mesh, these sums have 0.57 states per eV and atom at the Fermi level.", "The resistivity times λ is 15.1 × 10⁻¹⁶ Ω m² in the ab plane and 24.9 along c, with a harmonic mean of 17.4.", "The remaining notes are on the crystal's structure and ground state.", "Only some starts reach its moments, and DFT often gives such a metal moments that the real one lacks, so this one's may not be real."]}, "run_times": {"this_property": ["r²SCAN single point with band energies, 5 runs (8 atoms, 576 k-points, spin-polarised): from 18 s (bands at 60 k-points) to 49 s (bands at 320 k-points) on 16 vCPUs (AMD EPYC), summing to 2.8 min.", "BoltzTraP2, band interpolation and Boltzmann transport, 3 runs (8 atoms, 10 bands): from 4 s (60 irreducible k-points) to 5 s (338 irreducible k-points) on 4 vCPUs (Intel Xeon), summing to 13 s.", "Together these used 46 vCPU-minutes."]}}